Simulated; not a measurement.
{"formula": "Li5OsO6", "space_group": "C2/m", "property": "Bader charges", "method": {"name": "r²SCAN, with Bader's analysis of the density", "program": "our DFT code", "known_error": "In our tests on over 100 crystals, our DFT code's and VASP's mean charges of an element differed by 0.01 e in the median, and by about 0.3 e at most, in perchlorates, where our DFT code's match a calculation with all the electrons."}, "notes": ["Sites are numbered by element in the order of the structure's list, and are given only where an element's atoms differ by 0.05 e or more.", "A Bader charge is not an oxidation state: in a salt it's usually smaller, and in an alloy it also counts how the atoms share the space.", "Our own script averages the atoms' charges, and gives any maximum of the density on a bond between two like atoms of a non-metal or metalloid to those atoms.", "The values leave out spin–orbit coupling.", "The remaining notes are on the crystal's structure and ground state.", "The magnetic orders were compared without spin–orbit coupling, which is strong on Os, and can change which is lowest.", "r²SCAN can choose the wrong magnetic order, or give one to a crystal that really has none."], "caution": "The crystal's structure or ground state is in some doubt; see the notes after the results.", "structure": {"cell": {"a": 5.012, "b": 8.714, "c": 4.972, "beta": 109.59}, "sites": [["Li", "2a", 0, 0, 0], ["Li", "4g", 0, 0.3164, 0], ["Li", "4h", 0, 0.1706, 0.5], ["Os", "2d", 0, 0.5, 0.5], ["O", "4i", 0.2734, 0, 0.7253], ["O", "8j", 0.2329, 0.3452, 0.7372]], "relaxed_in": "r²SCAN", "starting_structure": "a calculated one from the Materials Project"}, "values": {"mean_charges_e": {"Li": 0.9, "Os": 2.74, "O": -1.21}, "charges_of_unlike_sites_e": {"O1": -1.14, "O2": -1.24}, "mean_basin_volumes_Å3": {"Li": 2.8, "Os": 9.2, "O": 13.2}}, "ground_state": {"method": "r²SCAN", "program": "our DFT code", "energy_above_hull_meV_per_atom": 0, "magnetic_order": "antiferromagnetic"}, "notes_on_the_results": {"notes": ["The remaining notes are on the crystal's structure and ground state.", "Without a U, the gap in r²SCAN of a compound with moments on an open d shell can be several times too narrow."]}, "run_times": {"this_property": ["Our DFT code, r²SCAN single point with Bader charges (24 atoms, 500 k-points, spin-polarised): 39 s on 16 vCPUs (AMD EPYC)."]}}